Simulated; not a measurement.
{"formula": "Pb2ZrTiO6", "space_group": "Cm", "property": "effective masses", "method": {"name": "r²SCAN without spin–orbit coupling or phonons, as the bare bands' conductivity masses, averaged over each edge's carriers at 300 K", "program": "The DFT code and BoltzTraP2 26.3.1", "known_error": "Without spin–orbit coupling, masses in compounds of Tl, Pb, Bi, Po or At can be far off, and in our tests on two lead chalcogenides were about four times the measured ones or more."}, "notes": ["A carrier's mass is the harmonic mean over directions.", "The distance to the next band is the least at one k-point, among the states within 0.1 eV of the edge.", "Spin–orbit coupling on its heavy atoms can change the masses markedly.", "The remaining notes are on the crystal's structure and ground state.", "In a wide-gap oxide of Ti, V, Nb, Ta, Mo or W, the gap in r²SCAN is typically 0 to 15% below the measured edge of absorption, by our tests.", "With spin–orbit coupling a gap in r²SCAN is usually too narrow, so it needn't be nearer the real one than the gap without."], "caution": "The crystal's structure or ground state is in some doubt; see the notes after the results.", "structure": {"cell": {"a": 5.962, "b": 5.804, "c": 7.983, "beta": 90.44}, "sites": [["Pb", "2a", 0, 0, 0], ["Pb", "2a", 0.001, 0, 0.5207], ["Zr", "2a", 0.4454, 0, 0.2727], ["Ti", "2a", 0.4693, 0, 0.7731], ["O", "2a", 0.3984, 0, 0.0136], ["O", "2a", 0.4001, 0, 0.5399], ["O", "4b", 0.1559, 0.2506, 0.7797], ["O", "4b", 0.1641, 0.2363, 0.2844]], "relaxed_in": "r²SCAN", "starting_structure": "a calculated one from the Materials Project"}, "values": {"electron_mass_mₑ": 1.7, "electron_masses_by_direction_mₑ": {"along c": 1.2, "along b": 2.1, "along a": 2.4}, "electron_density_of_states_mass_mₑ": 3.0, "effective_density_of_conduction_states_at_300_K_per_cm3": 1.3e+20, "conduction_bottom_at": "Γ", "distance_to_the_next_conduction_band_eV": 0.0, "hole_mass_mₑ": 0.64, "hole_masses_by_direction_mₑ": {"at 4° from the normal to the ab plane": 0.37, "at 4° from a": 0.91, "along b": 1.1}, "hole_density_of_states_mass_mₑ": 0.7, "effective_density_of_valence_states_at_300_K_per_cm3": 1.5e+19, "valence_top_at": "Γ", "distance_to_the_next_valence_band_eV": 0.81}, "ground_state": {"method": "r²SCAN", "program": "dft", "energy_above_hull_meV_per_atom": 29, "magnetic_order": "none"}, "notes_on_the_results": {"notes": ["The remaining notes are on the crystal's structure and ground state.", "The crystal's relaxation began in space group P1 with 10 atoms in the primitive cell, and ended within 0.03 Å of the higher symmetry of space group Cm.", "Another structure of this formula, one from the Materials Project in space group P4mm, lies 8 meV per atom below the crystal."]}, "run_times": {"this_property": ["r²SCAN single point with band energies, 5 runs (10 atoms, 64 k-points): from 7 s (bands at 182 k-points) to 15 s (bands at 291 k-points) on 16 vCPUs (AMD EPYC), summing to 53 s.", "BoltzTraP2, band interpolation and Boltzmann transport (10 atoms, 4 bands, 705 irreducible k-points): 13 s on 4 vCPUs (AMD EPYC).", "Together these used 15 vCPU-minutes."]}}